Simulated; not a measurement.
{"formula": "Sn2P2O7", "space_group": "P-1", "property": "phonon spectrum", "method": {"name": "harmonic phonons by finite displacements in r²SCAN", "program": "The DFT code for the forces and phonopy 4.13 for the interpolation, with our own scripts for the force constants and sums", "known_error": "In our tests of r²SCAN on insulators without moments, the highest optical frequency at Γ, without any longitudinal shift, was typically 1.3% from the measured one (91 crystals) and the entropy at 298 K 1.2% (62), with nine in ten within about 6 and 4%, but one soft polar mode was 30% too low."}, "notes": ["The force constants are from frozen waves at 8 distinct wavevectors, on a superlattice that is at least 10 Å across.", "The LO–TO splitting is from Born charges and ε∞ found by perturbation theory with r²SCAN.", "The optical frequencies at Γ are without the shift of the longitudinal modes.", "The sums over the modes are given whether or not the crystal survives to each temperature, and leave out anharmonicity and thermal expansion.", "An instability between the calculated wavevectors could be missed, as could a weak one to a uniform strain.", "The Debye temperature is that of a Debye spectrum with the same mean frequency, and can lie far from the usual one, which rests on the sound waves.", "The dispersion's lines are in the reciprocal axes of the conventional cell, and run from Γ up to the wave that doubles the primitive cell. A point with * is interpolated, which is least sure for the lowest branches, and can make a real mode imaginary. At ζ = 0 the longitudinal modes have their shift for that direction. Only the lowest and the highest modes are listed, and … stands for the rest.", "Wavevectors q are in the reciprocal axes of the conventional cell.", "The values leave out spin–orbit coupling.", "The remaining notes are on the crystal's structure and ground state.", "The gap in r²SCAN is typically 20 to 30% too narrow, by our tests."], "caution": "Some of these results are doubtful; see the notes after them.", "structure": {"cell": {"a": 5.32, "b": 11.554, "c": 11.699, "alpha": 99.82, "beta": 98.19, "gamma": 97.97}, "sites": [["Sn", "2i", 0.1549, 0.341, 0.4662], ["Sn", "2i", 0.2294, 0.8631, 0.9698], ["Sn", "2i", 0.2854, 0.0053, 0.6444], ["Sn", "2i", 0.3113, 0.5584, 0.1297], ["P", "2i", 0.1824, 0.2161, 0.8473], ["P", "2i", 0.1961, 0.7642, 0.3496], ["P", "2i", 0.2974, 0.62, 0.7626], ["P", "2i", 0.303, 0.1727, 0.2395], ["O", "2i", 0.0345, 0.7678, 0.0833], ["O", "2i", 0.0937, 0.2531, 0.7226], ["O", "2i", 0.1344, 0.5979, 0.6403], ["O", "2i", 0.1349, 0.1791, 0.3353], ["O", "2i", 0.1514, 0.1249, 0.1167], ["O", "2i", 0.1534, 0.7593, 0.4752], ["O", "2i", 0.1817, 0.6939, 0.8545], ["O", "2i", 0.2295, 0.0882, 0.8171], ["O", "2i", 0.3335, 0.8847, 0.3389], ["O", "2i", 0.3196, 0.6602, 0.2996], ["O", "2i", 0.3533, 0.5035, 0.7947], ["O", "2i", 0.429, 0.3009, 0.9056], ["O", "2i", 0.4217, 0.3105, 0.2458], ["O", "2i", 0.4695, 0.8913, 0.7382]], "relaxed_in": "r²SCAN", "starting_structure": "a measured one from the Crystallography Open Database"}, "values": {"has_imaginary_modes": null, "highest_frequency_cm-1": 1205, "optical_frequencies_at_gamma_cm-1": [25, 33, 37, 40, 47, 52, 54, 55, 56, 63, 69, 69, 75, 76, 77, 81, 83, 84, 92, 92, 100, 105, 107, 107, 117, 121, 124, 124, 128, 136, 138, 143, 145, 154, 156, 169, 170, 172, 180, 200, 206, 210, 211, 215, 218, 221, 227, 228, 236, 238, 247, 249, 250, 257, 261, 286, 286, 325, 338, 342, 344, 354, 355, 358, 358, 365, 369, 372, 372, 384, 389, 420, 421, 452, 455, 456, 462, 496, 496, 497, 498, 524, 528, 530, 531, 542, 542, 548, 551, 555, 562, 564, 571, 594, 594, 604, 604, 715, 716, 741, 742, 904, 905, 912, 912, 1002, 1003, 1010, 1011, 1041, 1043, 1050, 1051, 1064, 1069, 1072, 1074, 1079, 1085, 1087, 1093, 1095, 1103, 1111, 1135, 1140, 1150, 1180, 1188], "highest_longitudinal_frequency_at_gamma_cm-1": 1205, "frequencies_at_zone_boundary_cm-1": {"q = (0, 1/2, 0)": [14, 24, 27, 27, 36, 37, 44, 45, 46, 48, 57, 57, 64, 64, 68, 71, 74, 78, 81, 83, 89, 92, 98, 103, 107, 108, 111, 113, 117, 118, 124, 126, 133, 136, 147, 149, 153, 154, 168, 173, 178, 180, 203, 206, 207, 214, 221, 221, 224, 228, 228, 233, 243, 247, 250, 255, 258, 277, 280, 288, 336, 337, 338, 343, 356, 358, 359, 359, 366, 369, 370, 373, 384, 391, 420, 421, 452, 456, 458, 460, 496, 496, 497, 498, 526, 526, 532, 533, 545, 547, 549, 550, 559, 564, 571, 572, 593, 595, 604, 606, 716, 717, 742, 743, 904, 905, 919, 920, 1002, 1003, 1010, 1011, 1042, 1044, 1050, 1051, 1066, 1069, 1073, 1073, 1081, 1083, 1087, 1094, 1104, 1109, 1126, 1132, 1162, 1169, 1186, 1193], "q = (0, 0, 1/2)": [16, 19, 30, 33, 34, 37, 42, 46, 48, 52, 57, 60, 61, 66, 70, 74, 74, 78, 80, 85, 89, 91, 98, 98, 104, 107, 110, 111, 118, 120, 129, 131, 131, 132, 141, 141, 153, 160, 168, 172, 173, 185, 205, 208, 210, 210, 218, 219, 227, 230, 232, 236, 244, 245, 248, 252, 260, 265, 289, 293, 326, 334, 345, 345, 354, 355, 360, 360, 367, 368, 372, 372, 384, 387, 421, 422, 453, 456, 459, 461, 495, 496, 497, 499, 523, 524, 531, 534, 542, 543, 550, 554, 563, 565, 568, 572, 594, 596, 603, 604, 715, 717, 742, 743, 910, 911, 912, 914, 1002, 1003, 1010, 1011, 1042, 1043, 1050, 1053, 1066, 1070, 1072, 1079, 1081, 1087, 1093, 1095, 1106, 1109, 1119, 1132, 1160, 1171, 1189, 1189], "q = (0, 1/2, 1/2)": [24, 28, 30, 35, 39, 41, 43, 44, 47, 49, 57, 60, 63, 66, 69, 71, 73, 78, 82, 84, 89, 91, 95, 102, 106, 110, 111, 113, 117, 119, 122, 123, 136, 136, 141, 141, 154, 155, 168, 170, 178, 184, 205, 208, 208, 213, 218, 221, 224, 227, 234, 237, 239, 241, 250, 251, 261, 272, 283, 290, 332, 336, 337, 342, 356, 358, 362, 365, 368, 368, 370, 372, 383, 389, 419, 423, 452, 455, 459, 462, 495, 495, 498, 498, 521, 526, 533, 534, 544, 549, 554, 554, 558, 559, 571, 572, 594, 595, 604, 605, 715, 716, 742, 744, 906, 913, 915, 921, 1002, 1003, 1010, 1011, 1043, 1043, 1050, 1052, 1067, 1069, 1074, 1076, 1081, 1083, 1087, 1095, 1106, 1112, 1132, 1132, 1155, 1160, 1185, 1188], "q = (1/2, 1/2, 1/2)": [26, 40, 41, 45, 49, 49, 51, 54, 56, 61, 62, 66, 67, 71, 75, 76, 79, 80, 81, 84, 94, 99, 100, 101, 102, 105, 109, 116, 117, 121, 122, 130, 138, 142, 142, 145, 160, 163, 167, 170, 180, 187, 192, 199, 210, 213, 218, 218, 221, 227, 239, 244, 245, 247, 256, 260, 260, 270, 278, 287, 317, 320, 342, 342, 347, 352, 355, 362, 364, 365, 374, 377, 388, 392, 424, 428, 454, 459, 459, 462, 485, 485, 487, 490, 521, 528, 529, 533, 537, 542, 544, 550, 557, 561, 565, 570, 598, 600, 607, 607, 726, 726, 749, 750, 905, 916, 925, 926, 1003, 1005, 1012, 1014, 1037, 1039, 1045, 1046, 1064, 1070, 1075, 1075, 1078, 1080, 1090, 1090, 1099, 1115, 1121, 1135, 1143, 1144, 1150, 1193], "q = (1/2, 0, 1/2)": [28, 36, 42, 43, 44, 46, 49, 55, 56, 57, 57, 64, 67, 74, 76, 76, 83, 84, 87, 88, 98, 98, 102, 103, 105, 105, 109, 111, 112, 116, 120, 122, 140, 142, 143, 149, 161, 162, 170, 170, 174, 187, 199, 202, 208, 211, 212, 219, 225, 227, 238, 240, 247, 248, 253, 259, 261, 269, 281, 287, 317, 320, 338, 346, 351, 353, 356, 358, 361, 363, 375, 376, 389, 392, 425, 427, 454, 460, 460, 461, 485, 485, 487, 490, 524, 526, 531, 533, 539, 542, 543, 547, 557, 562, 566, 567, 599, 599, 607, 607, 726, 726, 749, 751, 910, 910, 926, 926, 1004, 1004, 1012, 1013, 1037, 1040, 1045, 1046, 1065, 1068, 1077, 1077, 1080, 1081, 1090, 1096, 1100, 1100, 1117, 1133, 1138, 1145, 1178, 1178], "q = (1/2, 0, 0)": [32, 36, 37, 40, 44, 46, 50, 52, 53, 61, 63, 64, 67, 70, 75, 75, 85, 86, 89, 92, 96, 96, 101, 102, 104, 105, 110, 110, 114, 120, 121, 122, 140, 140, 148, 149, 158, 160, 168, 170, 177, 180, 200, 201, 210, 212, 214, 221, 224, 233, 233, 243, 243, 245, 252, 256, 267, 268, 282, 285, 321, 323, 337, 342, 353, 353, 357, 357, 361, 363, 373, 375, 389, 392, 423, 429, 455, 459, 461, 462, 485, 486, 486, 490, 521, 530, 532, 532, 540, 542, 549, 550, 552, 560, 564, 566, 599, 599, 607, 608, 725, 727, 749, 751, 910, 913, 922, 926, 1004, 1005, 1011, 1013, 1038, 1040, 1044, 1045, 1066, 1072, 1076, 1078, 1080, 1085, 1088, 1096, 1099, 1101, 1108, 1117, 1155, 1160, 1168, 1176], "q = (1/2, 1/2, 0)": [33, 36, 39, 44, 47, 47, 51, 55, 57, 60, 62, 64, 72, 74, 74, 76, 81, 82, 86, 89, 92, 94, 95, 101, 105, 105, 112, 114, 119, 119, 123, 128, 137, 140, 146, 148, 157, 159, 165, 168, 181, 184, 195, 198, 211, 214, 218, 219, 228, 229, 236, 240, 244, 244, 256, 262, 263, 265, 281, 283, 322, 322, 340, 340, 349, 356, 357, 359, 363, 365, 375, 375, 389, 391, 426, 426, 454, 460, 461, 461, 485, 485, 487, 489, 524, 524, 532, 532, 538, 544, 550, 550, 551, 558, 565, 569, 598, 601, 607, 607, 725, 728, 749, 750, 909, 914, 924, 925, 1004, 1004, 1012, 1012, 1038, 1040, 1044, 1045, 1065, 1074, 1075, 1077, 1080, 1082, 1089, 1090, 1094, 1098, 1121, 1139, 1142, 1151, 1163, 1184]}, "dispersion_cm-1": {"(ζ, 0, 0)": {"ζ = 0": [0, 0, 0, 25, 33, 37, 40, 47, 52, 54, 55, 56, 63, 69, 70, 75, 77, "…", 1135, 1145, 1180, 1188, 1195], "ζ = 1/4*": [21, 27, 29, 36, 39, 42, 44, 51, 51, 52, 56, 61, 66, 67, 69, "…", 1127, 1152, 1168, 1173, 1186], "ζ = 1/2": [32, 36, 37, 41, 44, 46, 50, 52, 53, 61, 63, 64, 67, 70, 75, 75, "…", 1117, 1155, 1161, 1168, 1176]}, "(0, ζ, 0)": {"ζ = 0": [0, 0, 0, 25, 33, 37, 40, 47, 54, 54, 56, 56, 64, 69, 69, 75, 77, "…", 1135, 1149, 1180, 1188, 1195], "ζ = 1/4*": [9, 15, 24, 26, 31, 36, 40, 46, 49, 51, 57, 60, 63, 65, 69, "…", 1140, 1149, 1179, 1184, 1194], "ζ = 1/2": [14, 24, 27, 27, 36, 37, 44, 45, 46, 48, 57, 57, 64, 64, 68, "…", 1132, 1162, 1169, 1186, 1193]}, "(0, 0, ζ)": {"ζ = 0": [0, 0, 0, 25, 33, 38, 40, 47, 52, 54, 55, 56, 63, 69, 69, 75, 76, "…", 1135, 1147, 1180, 1188, 1192], "ζ = 1/4*": [7, 16, 23, 26, 35, 38, 39, 48, 51, 53, 55, 58, 64, 67, 70, "…", 1133, 1152, 1176, 1188, 1191], "ζ = 1/2": [16, 19, 30, 33, 34, 37, 42, 46, 48, 52, 57, 60, 61, 66, 70, "…", 1132, 1160, 1171, 1189, 1189]}}, "density_of_states": {"bin_width_cm-1": 100, "percent_of_modes": [17, 15, 13, 11, 8, 11, 2, 3, 0, 3, 13, 5, 0]}, "mean_frequency_cm-1": 451, "mean_frequency_by_element_cm-1": {"Sn": 120, "P": 633, "O": 493}, "debye_temperature_of_the_mean_frequency_K": 865, "widest_gap_cm-1": 151, "branch_groups": [{"branches": 60, "range_cm-1": [0, 299], "kinetic_energy_percent": {"O": 51, "Sn": 38, "P": 11}}, {"branches": 14, "range_cm-1": [317, 392], "kinetic_energy_percent": {"O": 88}}, {"branches": 2, "range_cm-1": [419, 429], "kinetic_energy_percent": {"O": 92}}, {"branches": 4, "range_cm-1": [452, 465], "kinetic_energy_percent": {"O": 91}}, {"branches": 4, "range_cm-1": [485, 499], "kinetic_energy_percent": {"O": 66, "P": 32}}, {"branches": 12, "range_cm-1": [521, 580], "kinetic_energy_percent": {"O": 70, "P": 29}}, {"branches": 4, "range_cm-1": [593, 609], "kinetic_energy_percent": {"O": 74, "P": 25}}, {"branches": 2, "range_cm-1": [715, 728], "kinetic_energy_percent": {"P": 53, "O": 46}}, {"branches": 2, "range_cm-1": [741, 751], "kinetic_energy_percent": {"O": 52, "P": 47}}, {"branches": 4, "range_cm-1": [902, 945], "kinetic_energy_percent": {"O": 79, "P": 21}}, {"branches": 4, "range_cm-1": [1002, 1014], "kinetic_energy_percent": {"O": 96}}, {"branches": 4, "range_cm-1": [1037, 1053], "kinetic_energy_percent": {"O": 80, "P": 20}}, {"branches": 16, "range_cm-1": [1064, 1205], "kinetic_energy_percent": {"O": 59, "P": 41}}], "zero_point_energy_meV_per_atom": 83.8, "vibrational_free_energy_meV_per_atom": {"50 K": 83, "100 K": 80, "200 K": 68, "298 K": 49, "600 K": -42, "1000 K": -214}, "vibrational_entropy_J_per_K_mol_atoms": {"50 K": 3.2, "100 K": 7.8, "200 K": 15.5, "298 K": 21.7, "600 K": 35.3, "1000 K": 47.0}, "isochoric_heat_capacity_J_per_K_mol_atoms": {"50 K": 4.7, "100 K": 8.7, "200 K": 13.8, "298 K": 17.0, "600 K": 21.8, "1000 K": 23.6}, "isochoric_specific_heat_at_298_K_J_per_g_K": 0.455, "mean_on_site_force_constant_N_per_m": {"Sn": 165, "P": 993, "O": 343}, "rms_displacement_along_one_axis_at_298_K_Å": null, "rms_displacement_along_one_axis_at_0_K_Å": null, "rms_displacement_by_axis_at_298_K_Å": null}, "ground_state": {"method": "r²SCAN", "program": "dft", "energy_above_hull_meV_per_atom": 0, "magnetic_order": "none"}, "notes_on_the_results": {"notes": ["The mode of 14 cm⁻¹ at q = (0, 1/2, 0) is within the calculation's noise of zero, and so might be imaginary.", "The zone's boundary is listed only where a wave doubles the cell. The softest mode there has 55% of its kinetic energy on Sn, 31% on O and 13% on P. O moves furthest.", "A mode at Γ or on the zone's boundary is too soft, beside the calculation's noise, to be sure of its frequency or that it's real, so the displacements are unsettled and may be far off, and the sums at 50 to 200 K are less sure than the rest."]}, "run_times": {"this_property": ["r²SCAN single point, 595 runs: from 17 s (44 atoms, 24 k-points) to 3.5 min (88 atoms, 12 k-points) on 16 vCPUs, summing to 6.2 h.", "r²SCAN DFPT permittivity and Born charges with their ground state (44 atoms, 16 k-points, further k-points of its own for the field's response): 54 s on 16 vCPUs (AMD EPYC).", "phonopy, phonon spectrum and thermal properties from given force constants (44 atoms): 23 s on 4 vCPUs (AMD EPYC).", "phonopy, phonon density of states from given force constants (44 atoms): 7 s on 4 vCPUs (AMD EPYC).", "phonopy, phonon dispersion from given force constants (44 atoms): 2 s on 4 vCPUs (AMD EPYC).", "Together these used 100 vCPU-hours."]}}